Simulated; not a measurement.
{"formula": "Tm(SO4)(OH)", "space_group": "P2_1/c", "property": "electric field gradients and quadrupole couplings", "method": {"name": "r²SCAN", "program": "our DFT code", "known_error": "In our tests on 74 crystals, 83 quadrupole couplings of various elements lay typically 10% from the measured ones, and within 25% four times in five, though small ones can be far off."}, "notes": ["The gradients are for atoms at rest. Vzz is the tensor's principal value of largest size. A coupling is the size of eQVzz/h, for the isotope's tabulated quadrupole moment Q (Stone, IAEA, INDC(NDS)-0833, 2021). A site's number counts its element's sites in the structure's order.", "Our tests had no ²H. Where water or a CH₃, NH₃ or NH₄ group turns, a measured coupling is an average, and can be far smaller.", "Any hyperfine field from the 4f moments of Tm is left out.", "The remaining notes are on the crystal's structure and ground state.", "Tm is calculated as trivalent, with its 4f electrons held in the core, so their moment and levels are left out. Its PAW file is pslibrary's, regenerated with an added f projector that was set by agreement with VASP.", "Tm's empty 4f level may really lie below the conduction band, and narrow the gap.", "The gap in r²SCAN is usually too narrow, unless a real 4f level lies inside it."], "caution": "Some of these results are doubtful; see the notes after them.", "values": {"sites": {"Tm1": {"Vzz_1e21_V_per_m2": null}, "Tm2": {"Vzz_1e21_V_per_m2": null}, "H1": {"Vzz_1e21_V_per_m2": 4.24, "asymmetry": 0.0, "isotope": "2H", "quadrupole_coupling_size_MHz": 0.293, "highest_NQR_line_MHz": 0.22}, "H2": {"Vzz_1e21_V_per_m2": 4.08, "asymmetry": 0.03, "isotope": "2H", "quadrupole_coupling_size_MHz": 0.282, "highest_NQR_line_MHz": 0.213}, "S1": {"Vzz_1e21_V_per_m2": 0.72, "asymmetry": 0.89, "isotope": "33S", "quadrupole_coupling_size_MHz": 1.21, "highest_NQR_line_MHz": 0.682}, "S2": {"Vzz_1e21_V_per_m2": -0.78, "asymmetry": 0.52, "isotope": "33S", "quadrupole_coupling_size_MHz": 1.31, "highest_NQR_line_MHz": 0.682}, "O1": {"Vzz_1e21_V_per_m2": 11.4, "asymmetry": 0.06, "Vzz_axis": "towards a neighbouring H", "isotope": "17O", "quadrupole_coupling_size_MHz": 7.08, "highest_NQR_line_MHz": 2.12}, "O2": {"Vzz_1e21_V_per_m2": 14.3, "asymmetry": 0.05, "Vzz_axis": "towards a neighbouring S", "isotope": "17O", "quadrupole_coupling_size_MHz": 8.83, "highest_NQR_line_MHz": 2.65}, "O3": {"Vzz_1e21_V_per_m2": 14.1, "asymmetry": 0.25, "Vzz_axis": "towards a neighbouring S", "isotope": "17O", "quadrupole_coupling_size_MHz": 8.72, "highest_NQR_line_MHz": 2.58}, "O4": {"Vzz_1e21_V_per_m2": 14.1, "asymmetry": 0.13, "Vzz_axis": "along c (towards a neighbouring S)", "isotope": "17O", "quadrupole_coupling_size_MHz": 8.75, "highest_NQR_line_MHz": 2.62}, "O5": {"Vzz_1e21_V_per_m2": 14.2, "asymmetry": 0.26, "Vzz_axis": "towards a neighbouring S", "isotope": "17O", "quadrupole_coupling_size_MHz": 8.8, "highest_NQR_line_MHz": 2.61}, "O6": {"Vzz_1e21_V_per_m2": 14.0, "asymmetry": 0.09, "Vzz_axis": "towards a neighbouring S", "isotope": "17O", "quadrupole_coupling_size_MHz": 8.68, "highest_NQR_line_MHz": 2.6}, "O7": {"Vzz_1e21_V_per_m2": 14.0, "asymmetry": 0.04, "Vzz_axis": "towards a neighbouring S", "isotope": "17O", "quadrupole_coupling_size_MHz": 8.65, "highest_NQR_line_MHz": 2.59}, "O8": {"Vzz_1e21_V_per_m2": 14.0, "asymmetry": 0.09, "Vzz_axis": "towards a neighbouring S", "isotope": "17O", "quadrupole_coupling_size_MHz": 8.68, "highest_NQR_line_MHz": 2.6}, "O9": {"Vzz_1e21_V_per_m2": 11.0, "asymmetry": 0.21, "Vzz_axis": "towards a neighbouring H", "isotope": "17O", "quadrupole_coupling_size_MHz": 6.83, "highest_NQR_line_MHz": 2.03}, "O10": {"Vzz_1e21_V_per_m2": 13.9, "asymmetry": 0.15, "Vzz_axis": "towards a neighbouring S", "isotope": "17O", "quadrupole_coupling_size_MHz": 8.61, "highest_NQR_line_MHz": 2.57}}}, "structure": {"cell": {"a": 7.862, "b": 10.849, "c": 10.793, "beta": 132.26}, "sites": [["Tm", "4e", 0.214, 0.0624, 0.3725], ["Tm", "4e", 0.2781, 0.5731, 0.5905], ["H", "4e", 0.0411, 0.1186, 0.8775], ["H", "4e", 0.448, 0.5866, 0.1416], ["S", "4e", 0.1347, 0.1688, 0.6357], ["S", "4e", 0.4117, 0.6923, 0.3673], ["O", "4e", 0.0311, 0.5432, 0.6305], ["O", "4e", 0.0497, 0.593, 0.9007], ["O", "4e", 0.1003, 0.2009, 0.1602], ["O", "4e", 0.1231, 0.1696, 0.494], ["O", "4e", 0.2333, 0.6275, 0.354], ["O", "4e", 0.3166, 0.7421, 0.2041], ["O", "4e", 0.3579, 0.1214, 0.7849], ["O", "4e", 0.4037, 0.1054, 0.0741], ["O", "4e", 0.4858, 0.011, 0.358], ["O", "4e", 0.5004, 0.7053, 0.9858]], "relaxed_in": "r²SCAN", "starting_structure": "a measured one from the Crystallography Open Database"}, "ground_state": {"method": "r²SCAN", "program": "our DFT code", "energy_above_hull_meV_per_atom": 0, "magnetic_order_without_4f_moments": "none"}, "notes_on_the_results": {"notes": ["In 10²¹ V/m², Vzz comes out as +20.6 (asymmetry 0.83) at Tm1 and +17.3 (asymmetry 0.05) at Tm2. That isn't given as a value, since the 4f electrons are frozen as a round shell, which leaves out their own gradient.", "By Löwdin's projections, O2's p orbital along the axis of Vzz holds 1.45 electrons, and the two across it 1.79 each on average; O4's p orbital along the axis of Vzz holds 1.45 electrons, and the two across it 1.78 each on average; O5's p orbital along the axis of Vzz holds 1.44 electrons, and the two across it 1.78 each on average. These counts move charge from anions to cations, so they compare only between sites with like neighbours, and to about 0.03 electron. In our tests such counts followed large changes of a gradient, but not always those of about 10%.", "Where the asymmetry is near 1, Vzz's sign and axis say little."]}, "run_times": {"this_property": ["Our DFT code, r²SCAN single point with electric field gradients (64 atoms, 60 k-points): 38 s on 16 vCPUs (AMD EPYC).", "Our DFT code, r²SCAN single point (64 atoms, 60 k-points): 55 s on 16 vCPUs (AMD EPYC).", "Together these used 25 vCPU-minutes."]}}